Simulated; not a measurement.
{"series": "Guests put into the same voids of amorphous TaB₂, in which only the guest changes", "guest": "V", "host": "amorphous TaB₂", "what": "One extra V atom, put in turn into each cell's roomiest void and the roomiest that lies 4.5 Å or more from that, and the lowest way that was found out of the place in which it comes to rest. That can be the site of a host atom, which it has pushed away. These are single hops, often uphill or with neighbours moving too, and not a path across the film.", "method": "Plane-wave PAW DFT in our DFT code, in neutral cells at the host's own lattice, with a Gaussian smearing of 0.1 eV and no vibrational terms. r²SCAN relaxed the atoms to about 0.025 eV/Å, and ran climbing-image elastic bands to 0.06, at the one k-point (¼, ¼, ¼) and without the program's default test that a top has only one unstable direction. Its energies are single points with a search for lower electronic states, on a shifted 2×2×2 mesh, with a smooth cutoff centred on 510 eV, and are extrapolated to no smearing. PBEsol and RPBE have the same structures, scaled to the host's volume in that functional, with no relaxation or search of their own, so a very low barrier can come out negative. They start from r²SCAN's state, or for a foreign guest from V to Ni afresh, with a moment on it.", "search": "The learned potential PET-MAD-S 1.6 let the guest fall, up to six times, to any lower state that it found within 2 Å or behind a barrier under 0.3 eV. It then pulled it in up to 16 directions until it rested in a well 2 Å or more away, and relaxed up to six of those paths. r²SCAN ran up to four of the lowest. From r²SCAN's start, another learned potential then made bands to up to 32 points around the guest, and r²SCAN ran up to three of the lowest. Where r²SCAN met a lower start, both searches proposed again from there, for up to six rounds in all. r²SCAN's lowest band from the last start that moves the guest 1.8 Å or more is given, with any that ends in a well preferred. In 2 of the voids a like guest's result pointed to a much lower path or site, so its path, or its whole structure with this guest in its place, was tried too, with more rounds from any lower start. ", "definitions": "The solution energy is the cell's with the guest, less the host's and that of an atom of the guest's element. Where the host relaxed to a lower state once the guest was taken out, that state is the reference (host_settled_by_eV). The barrier is the path's top over its start, and the top over the element is the sum of those two. Any settling of the glass along the path counts in its top and end. An element's reference is its crystal, relaxed in each functional: body-centred cubic V. A rate is (kT/h) exp(−barrier/kT), with that prefactor assumed, for a guest that is already at the start. It ignores the hop back, and so is no rate of diffusion. Neighbours lie within 0.45 Å of the sum of the two covalent radii. Charges and volumes are Bader's, and are null where the program warned of unstable basins at or beside the guest, and for Be, whose charges proved erratic. Moments are Hirshfeld's, and in a host that is otherwise no magnet a small one on the cell alone may be an artefact. atoms_near lists those within 3.6 Å of the guest, by their x, y and z from it in Å. band is at the one k-point, and gives each image's distance of the guest from its start in Å, and its energy in eV. Of the other bands, an unfinished one was usually stopped as too high, so its top is no saddle, and one to no well ends under 0.05 eV below its top. band's_warnings are the program's own codes. estimated_change_at_a_relaxed_volume_eV comes from the pressures and the bulk modulus, and isn't included in any value.", "lab_check": "This missed its check. It rests on three loose measurements of Cu's activation energy, with a mark of 25% on average. The last probably includes the energy of solution, and our mean top over the element is 58% under it. We found no value that we could use for amorphous Ta–N, Ta–Si–N, Ti–Si–N, W–N or a carbide. In 32 scored cases in metallic glasses the same barrier was on average 53% off, and too low in all. So these single hops' barriers and rates shouldn't be taken for those of long-range diffusion. No solution energy was checked.", "known_errors": "Sites differ, so in nitrides and carbides a case's mean solution energy has a standard error of about 0.24 eV (34% of its typical size), and its mean barrier one of 0.23 eV (18%). In other hosts those are 0.16 eV (26%) and 0.18 eV (16%). A missed path leaves a barrier too high, and a missed site leaves a solution energy too high and usually its barrier too low. A settling of the glass that no run exposed counts as binding, and leaves a solution energy too low. The later rounds of the search lowered the first round's top by over 0.1 eV in 161 of 791 voids. In 5% of hops the motion across the top is chiefly the host's, so the barrier of the guest's own step may differ. In 15 cases, a search twice as hard from another seed moved 90 solution energies by a mean of 0.24 eV (31% of their mean size): 22 down and 14 up by over 0.1 eV, and at worst by 2.0. It moved 88 barriers by a mean of 0.29 eV (22% of their mean size): 22 down and 24 up by over 0.1 eV, and at worst by 2.5. It moved those 15 cases' mean barriers by a mean of 0.16 eV (12% of their mean size). Going from the one k-point to the mesh moved 1309 barriers of voids and vacancies by a mean of 0.05 eV (5% of their mean size), and a 3×3×3 mesh then moved 16 voids' barriers by a mean of 0.02 eV (1% of their mean size). VASP's r²SCAN, on the same structures, differed from 23 barriers by a mean of 0.005 eV (0.5% of their mean size). The test of a top's order left 13 voids' barriers unchanged, 12 of them in metallic glasses. Three more, in trial cells of nitrides, gave no comparison, as the repeat found a lower start. No larger cell was tried.", "the_host": {"cells": "3 periodic cells with no surface, chosen from four or five for a low energy and no strong Bragg peak, though so small a cell can be partly ordered or demixed. Learned potentials quenched them from the melt (NEP89, under 1 GPa, at about 40 K/ps). The learned PET-MAD-S 1.6 annealed each briefly and kept whichever of 520 or more local disturbances, swaps of unlike atoms among them, lowered it, and r²SCAN relaxed it to about zero stress. Such a glass can still settle further, and a deposited film can be more porous, less pure or crystalline.", "atoms_in_a_cell": {"B": 80, "Ta": 40}, "in_r²SCAN_without_spin": {"density_g_cm3": 11.28, "one_cell's_rough_bulk_modulus_GPa": 250, "states_at_the_Fermi_level_per_eV_and_atom": 0.24, "mean_Bader_charges_e": {"B": -0.72, "Ta": 1.44}}}, "over_the_voids": {"solution_energy_eV": {"count": 6, "mean": {"PBEsol": -0.96, "RPBE": -0.69}, "r²SCAN's_range": [-1.52], "methods'_agreement_beyond_0.05_eV": {"on_each_member's_sign": {"agree": 6, "disagree": 0}, "on_each_pair's_order": {"agree": 14, "disagree": 0, "too_close_to_tell": 1}}}, "barrier_eV": {"count": 6, "mean": {"r²SCAN": 3.06, "PBEsol": 3.06, "RPBE": 2.82}, "r²SCAN's_range": [4.36], "r²SCAN's_standard_error": 0.3, "methods'_agreement_beyond_0.05_eV": {"on_each_member's_sign": {"agree": 6, "disagree": 0}, "on_each_pair's_order": {"agree": 14, "disagree": 0, "too_close_to_tell": 1}}}, "top_over_the_element_eV": {"count": 6, "mean": {"r²SCAN": 2.29, "PBEsol": 2.1, "RPBE": 2.13}, "r²SCAN's_range": [1.37, 4.01], "r²SCAN's_standard_error": 0.41, "methods'_agreement_beyond_0.05_eV": {"on_each_member's_sign": {"agree": 6, "disagree": 0}, "on_each_pair's_order": {"agree": 12, "disagree": 0, "too_close_to_tell": 3}}}}, "voids": [{"cell": 1, "solution_energy_eV": {"r²SCAN": -1.21, "PBEsol": -1.35, "RPBE": -1.12}, "barrier_eV": {"PBEsol": 2.91, "RPBE": 2.75}, "top_over_the_element_eV": {"r²SCAN": 1.77, "PBEsol": 1.57, "RPBE": 1.63}, "end_over_start_eV": {"r²SCAN": 2.12, "PBEsol": 2.29, "RPBE": 2.05}, "log10_of_the_hop's_rate_per_s": {"100 °C": {"r²SCAN": -27.3, "PBEsol": -26.5, "RPBE": -24.3, "spread": 3.0}, "400 °C": {"r²SCAN": -9.1, "PBEsol": -8.7, "RPBE": -7.5, "spread": 1.6}}, "in_r²SCAN": {"start's_distance_from_the_void_Å": 0.6, "at_the_start": {"neighbours": {"B": {"count": 9, "shortest_Å": 2.1, "mean_Å": 2.27}, "Ta": {"count": 7, "shortest_Å": 2.62, "mean_Å": 3.02}}, "charge_e": 1.15, "volume_Å³": 8.6, "moment_μB": 0.0, "atoms_near": "B -0.91 0.03 1.89; B 2.13 -0.22 0.15; B -2.14 0.20 0.57; B -1.85 -1.21 -0.45; B 1.58 0.89 1.37; B 1.48 -1.78 0.15; B -1.19 1.61 1.17; B 0.13 1.20 -2.02; B 0.48 2.14 1.04; Ta 1.37 -0.97 -2.01; Ta 1.01 -1.28 2.34; Ta 1.98 1.94 -0.78; Ta -2.33 0.65 -1.79; B -0.37 0.02 -3.15; Ta -0.33 -3.14 -0.30; Ta -0.78 3.01 -0.85; Ta -2.20 -1.91 1.76"}, "host_atoms_displaced_over_1_Å_at_the_start": {"B": 3}, "rise_in_the_cell's_pressure_on_insertion_GPa": 2.23, "estimated_change_at_a_relaxed_volume_eV": {"solution_energy": -0.07, "barrier": -0.01}, "at_the_top": {"neighbours": {"B": {"count": 7, "shortest_Å": 2.03, "mean_Å": 2.32}, "Ta": {"count": 7, "shortest_Å": 2.73, "mean_Å": 3.14}}, "charge_e": 1.05, "volume_Å³": 10.1, "moment_μB": 0.0, "atoms_near": "B -1.22 -0.23 1.61; B 1.14 1.03 -1.37; B -1.26 -1.58 0.47; B 0.40 -0.24 -2.20; B -0.28 1.23 1.93; Ta 0.10 2.73 -0.03; B 0.14 -0.35 2.71; B -2.71 -0.44 0.31; Ta 2.24 -1.26 -1.06; B 1.35 1.90 1.88; Ta -0.67 -2.26 -1.85; B 2.78 -0.59 1.02; Ta 2.79 1.60 0.05; B 2.30 0.51 2.23; Ta -2.63 1.37 -1.39; B -1.13 -0.18 -3.13; B 2.33 -2.21 1.02; Ta -2.30 2.06 1.42; Ta 0.49 -3.50 0.51"}, "moving_most_across_the_top": "the guest", "at_the_end": {"neighbours": {"B": {"count": 9, "shortest_Å": 2.17, "mean_Å": 2.33}, "Ta": {"count": 7, "shortest_Å": 2.66, "mean_Å": 3.15}}, "charge_e": 1.14, "volume_Å³": 9.3, "moment_μB": 0.0}, "jump_Å": 2.83, "neighbours_left_behind": 10, "other_atoms_that_moved_over_1_Å": ["Ta 2.3"], "band": [[0.0, 0.0], [0.0, 0.38], [0.3, 1.68], [0.3, 2.34], [0.1, 2.01], [0.1, 1.52], [1.2, 2.94], [2.0, 1.98], [2.2, 2.27], [2.6, 2.41], [2.8, 2.15]], "band's_warnings": ["neb_end_point"], "other_bands'_tops_eV": ["4.07", "4.07", "4.19", "4.82 (unfinished)", "4.82 (unfinished)"], "moved_with_spin": false, "rise_in_the_cell's_pressure_from_start_to_top_GPa": 0.13}}, {"cell": 1, "solution_energy_eV": {"r²SCAN": -1.52, "RPBE": -1.43}, "barrier_eV": {"r²SCAN": 2.89, "PBEsol": 2.92, "RPBE": 2.67}, "top_over_the_element_eV": {"r²SCAN": 1.37, "PBEsol": 1.05, "RPBE": 1.25}, "end_over_start_eV": {"r²SCAN": 2.54, "PBEsol": 2.68, "RPBE": 2.39}, "log10_of_the_hop's_rate_per_s": {"100 °C": {"r²SCAN": -26.1, "PBEsol": -26.6, "RPBE": -23.2, "spread": 3.4}, "400 °C": {"r²SCAN": -8.5, "PBEsol": -8.7, "RPBE": -6.9, "spread": 1.8}}, "in_r²SCAN": {"start's_distance_from_the_void_Å": 0.7, "at_the_start": {"neighbours": {"B": {"count": 9, "shortest_Å": 2.06, "mean_Å": 2.23}, "Ta": {"count": 6, "shortest_Å": 2.75, "mean_Å": 2.94}}, "charge_e": 1.14, "volume_Å³": 8.3, "moment_μB": 0.0}, "host_atoms_displaced_over_1_Å_at_the_start": {}, "rise_in_the_cell's_pressure_on_insertion_GPa": 0.79, "estimated_change_at_a_relaxed_volume_eV": {"solution_energy": -0.01, "barrier": -0.04}, "at_the_top": {"neighbours": {"B": {"count": 7, "shortest_Å": 2.05, "mean_Å": 2.21}, "Ta": {"count": 5, "shortest_Å": 2.55, "mean_Å": 2.8}}, "charge_e": 0.99, "volume_Å³": 9.2, "moment_μB": 0.0, "atoms_near": "B 1.97 -0.27 -0.53; B -1.94 0.94 -0.15; B -1.19 0.80 -1.66; B 1.46 1.46 -0.75; B 1.13 -1.78 -0.74; B 0.08 -2.21 0.54; B -1.25 1.37 1.43; Ta -1.11 -0.87 2.12; Ta 0.51 -0.33 -2.56; Ta -2.11 -1.37 -1.34; Ta -0.42 2.80 -0.77; B 1.44 2.49 0.60; Ta 2.20 -1.52 1.42; B -0.26 1.20 2.82; B 2.56 0.61 -1.75; B -1.48 -2.88 0.66; B 1.31 0.33 3.03; B -1.72 0.25 -3.14"}, "moving_most_across_the_top": "Ta, 2.9 Å from the guest", "at_the_end": {"neighbours": {"B": {"count": 8, "shortest_Å": 2.08, "mean_Å": 2.29}, "Ta": {"count": 5, "shortest_Å": 2.49, "mean_Å": 2.83}}, "charge_e": 1.01, "volume_Å³": 9.2, "moment_μB": 0.0}, "jump_Å": 2.28, "neighbours_left_behind": 8, "other_atoms_that_moved_over_1_Å": ["B 1.4", "B 1.4", "Ta 1.2", "B 1.1"], "band": [[0.0, 0.0], [0.0, 1.14], [0.1, 1.08], [0.0, 1.14], [1.2, 2.33], [1.6, 2.77], [1.8, 2.67], [1.8, 2.47], [1.8, 2.51], [1.9, 2.84], [2.3, 2.43]], "other_bands'_tops_eV": ["3.33", "3.35", "3.43", "3.65 (unfinished)", "3.68 (unfinished)", "4.12 (unfinished)"], "moved_with_spin": false, "rise_in_the_cell's_pressure_from_start_to_top_GPa": 1.17}}, {"cell": 2, "solution_energy_eV": {"r²SCAN": -0.35, "PBEsol": -0.44, "RPBE": -0.3}, "barrier_eV": {"r²SCAN": 4.36, "PBEsol": 4.37, "RPBE": 4.0}, "top_over_the_element_eV": {"r²SCAN": 4.01, "PBEsol": 3.93, "RPBE": 3.71}, "end_over_start_eV": {"r²SCAN": 4.14, "PBEsol": 4.19, "RPBE": 3.88}, "log10_of_the_hop's_rate_per_s": {"100 °C": {"r²SCAN": -46.1, "PBEsol": -46.2, "RPBE": -41.2, "spread": 5.0}, "400 °C": {"r²SCAN": -19.5, "PBEsol": -19.6, "RPBE": -16.8, "spread": 2.8}}, "in_r²SCAN": {"start's_distance_from_the_void_Å": 0.9, "at_the_start": {"neighbours": {"B": {"count": 8, "shortest_Å": 2.13, "mean_Å": 2.35}, "Ta": {"count": 8, "shortest_Å": 2.57, "mean_Å": 2.99}}, "charge_e": 1.0, "volume_Å³": 9.3, "moment_μB": 0.0, "atoms_near": "B -0.19 -1.83 1.08; B -1.71 -0.49 -1.25; B 1.47 -1.61 0.29; B 2.30 0.01 0.72; B -2.36 0.50 0.05; B 0.94 1.34 -1.85; B 1.99 1.46 -0.34; B -1.57 1.67 1.07; Ta 0.70 1.84 1.65; Ta -1.37 1.95 -1.27; Ta -0.11 -2.49 -1.21; Ta 2.37 -0.64 -1.74; Ta -1.42 -0.28 2.78; Ta -2.61 -1.69 0.54; Ta 1.47 -0.92 2.67; B 0.95 2.91 -0.99; Ta -0.53 0.05 -3.33; B -0.22 -2.37 2.64"}, "host_atoms_displaced_over_1_Å_at_the_start": {"B": 1}, "rise_in_the_cell's_pressure_on_insertion_GPa": 2.22, "estimated_change_at_a_relaxed_volume_eV": {"solution_energy": -0.08, "barrier": -0.21}, "at_the_top": {"neighbours": {"B": {"count": 7, "shortest_Å": 2.07, "mean_Å": 2.32}, "Ta": {"count": 6, "shortest_Å": 2.5, "mean_Å": 2.77}}, "charge_e": 0.91, "volume_Å³": 9.5, "moment_μB": 0.0, "atoms_near": "B 0.32 2.01 -0.41; B 0.77 1.07 -1.74; B -0.09 1.77 1.30; B -0.78 0.32 -2.05; B 1.05 0.45 2.03; B -0.08 -2.42 -0.55; Ta -2.12 -1.06 -0.81; Ta 1.67 -1.70 0.87; B 2.44 -0.20 -1.22; Ta 2.32 1.59 0.13; Ta 0.86 -1.32 -2.37; Ta -2.42 0.84 1.44; Ta -1.75 2.26 -0.88; B -2.67 -1.48 1.38; B 0.37 2.89 -1.84; B -1.45 2.93 1.35"}, "moving_most_across_the_top": "B, 2.2 Å from the guest", "at_the_end": {"neighbours": {"B": {"count": 6, "shortest_Å": 2.05, "mean_Å": 2.24}, "Ta": {"count": 6, "shortest_Å": 2.55, "mean_Å": 2.76}}, "charge_e": 0.83, "volume_Å³": 9.6, "moment_μB": 0.0}, "jump_Å": 3.32, "neighbours_left_behind": 11, "other_atoms_that_moved_over_1_Å": ["B 2.3", "B 1.7", "B 1.4"], "band": [[0.0, 0.0], [0.7, 0.57], [1.3, 2.68], [2.0, 3.51], [1.3, 1.33], [2.1, 1.99], [1.6, 2.77], [1.9, 3.66], [2.3, 3.97], [2.9, 4.11], [3.3, 3.93]], "other_bands'_tops_eV": ["4.48 (unfinished)", "4.52 (unfinished)", "6.73 (unfinished)"], "moved_with_spin": false, "rise_in_the_cell's_pressure_from_start_to_top_GPa": 2.1}}, {"cell": 2, "barrier_eV": {"PBEsol": 3.31, "RPBE": 2.95}, "end_over_start_eV": {"PBEsol": 2.4, "RPBE": 2.03}, "log10_of_the_hop's_rate_per_s": {"100 °C": {"r²SCAN": -30.3, "PBEsol": -31.9, "RPBE": -26.9, "spread": 5.0}, "400 °C": {"r²SCAN": -10.8, "PBEsol": -11.7, "RPBE": -8.9, "spread": 2.8}}, "in_r²SCAN": {"start's_distance_from_the_void_Å": 0.9, "at_the_start": {"neighbours": {"B": {"count": 8, "shortest_Å": 2.19, "mean_Å": 2.34}, "Ta": {"count": 8, "shortest_Å": 2.45, "mean_Å": 2.94}}, "charge_e": 0.89, "volume_Å³": 9.1, "moment_μB": 0.0, "atoms_near": "B -0.57 1.83 1.07; B -0.23 -1.99 -1.02; B 0.98 -1.03 1.76; B -0.34 0.35 2.28; B -0.25 -0.66 -2.24; B -1.57 1.75 -0.43; Ta 1.81 0.85 -1.41; B 1.19 -1.31 -1.73; B 2.33 -0.56 0.67; Ta -0.97 -2.08 1.24; Ta -2.31 -0.58 -1.12; Ta 1.78 1.35 1.60; Ta -2.58 0.81 1.57; Ta 0.44 3.07 -0.63; Ta 1.83 -2.63 0.06; Ta -1.37 1.49 -2.92"}, "host_atoms_displaced_over_1_Å_at_the_start": {"B": 7}, "rise_in_the_cell's_pressure_on_insertion_GPa": 1.8, "estimated_change_at_a_relaxed_volume_eV": {"solution_energy": -0.05, "barrier": -0.14}, "at_the_top": {"neighbours": {"B": {"count": 8, "shortest_Å": 2.14, "mean_Å": 2.47}, "Ta": {"count": 8, "shortest_Å": 2.4, "mean_Å": 3.02}}, "charge_e": 0.85, "volume_Å³": 10.0, "moment_μB": 0.0, "atoms_near": "B -1.69 -1.32 -0.08; B -1.54 -0.50 -1.44; B 1.21 -1.38 -1.40; Ta 0.13 2.22 -0.90; Ta 0.50 -2.23 0.73; B 0.60 -0.37 2.29; B 2.28 -1.00 -0.17; B -1.66 1.02 -1.93; B -1.85 1.04 1.74; B 2.19 -0.73 1.53; Ta 0.22 2.07 2.12; Ta 0.17 0.06 -3.04; B 2.09 1.54 -1.79; Ta 2.80 1.40 0.39; B -0.91 0.33 3.04; Ta -0.72 -2.54 -1.91; B -1.67 -2.86 0.50; B 2.06 0.69 2.56; Ta -2.41 -1.13 2.07; Ta -3.54 0.47 -0.29"}, "moving_most_across_the_top": "the guest", "at_the_end": {"neighbours": {"B": {"count": 8, "shortest_Å": 2.11, "mean_Å": 2.29}, "Ta": {"count": 7, "shortest_Å": 2.42, "mean_Å": 2.88}}, "charge_e": 0.89, "volume_Å³": 8.8, "moment_μB": 0.0}, "jump_Å": 2.61, "neighbours_left_behind": 9, "other_atoms_that_moved_over_1_Å": ["B 1.2", "B 1.1", "B 1.0", "B 1.0"], "band": [[0.0, 0.0], [0.1, 0.78], [0.8, 2.38], [1.1, 3.04], [2.0, 3.11], [2.6, 2.77], [2.6, 2.13]], "other_bands'_tops_eV": ["3.45 (unfinished)", "3.70 (unfinished)", "3.70 (unfinished)", "3.71 (unfinished)", "5.52 (unfinished)"], "moved_with_spin": false, "rise_in_the_cell's_pressure_from_start_to_top_GPa": 1.75}}, {"cell": 3, "solution_energy_eV": {"r²SCAN": -0.44, "PBEsol": -0.66, "RPBE": -0.41}, "barrier_eV": {"PBEsol": 2.23, "RPBE": 2.05}, "top_over_the_element_eV": {"r²SCAN": 1.74, "PBEsol": 1.57, "RPBE": 1.64}, "end_over_start_eV": {"r²SCAN": 0.73, "PBEsol": 0.72, "RPBE": 0.67}, "log10_of_the_hop's_rate_per_s": {"100 °C": {"r²SCAN": -16.6, "PBEsol": -17.2, "RPBE": -14.8, "spread": 2.4}, "400 °C": {"r²SCAN": -3.2, "PBEsol": -3.5, "RPBE": -2.2, "spread": 1.3}}, "in_r²SCAN": {"start's_distance_from_the_void_Å": 0.6, "at_the_start": {"neighbours": {"B": {"count": 7, "shortest_Å": 2.04, "mean_Å": 2.19}, "Ta": {"count": 6, "shortest_Å": 2.67, "mean_Å": 2.79}}, "charge_e": 0.91, "volume_Å³": 9.1, "moment_μB": 0.0}, "host_atoms_displaced_over_1_Å_at_the_start": {}, "rise_in_the_cell's_pressure_on_insertion_GPa": 1.94, "estimated_change_at_a_relaxed_volume_eV": {"solution_energy": -0.06, "barrier": -0.04}, "at_the_top": {"neighbours": {"B": {"count": 7, "shortest_Å": 2.11, "mean_Å": 2.47}, "Ta": {"count": 5, "shortest_Å": 2.48, "mean_Å": 2.75}}, "charge_e": 0.81, "volume_Å³": 10.6, "moment_μB": 0.2, "cell's_moment_μB": 0.3}, "moving_most_across_the_top": "the guest", "at_the_end": {"neighbours": {"B": {"count": 6, "shortest_Å": 2.04, "mean_Å": 2.23}, "Ta": {"count": 6, "shortest_Å": 2.52, "mean_Å": 2.94}}, "charge_e": 0.91, "volume_Å³": 10.0, "moment_μB": 0.0}, "jump_Å": 2.61, "neighbours_left_behind": 9, "other_atoms_that_moved_over_1_Å": ["B 1.9"], "band": [[0.0, 0.0], [0.2, 0.14], [0.5, 0.34], [1.0, 0.62], [1.4, 0.93], [1.6, 1.81], [1.9, 2.08], [2.2, 1.59], [2.4, 1.02], [2.6, 0.56]], "other_bands'_tops_eV": ["2.30", "2.40", "2.48 (unfinished)", "2.80 (unfinished)", "3.60 (unfinished)"], "proposed_paths_that_gave_no_band": 1, "moved_with_spin": true, "rise_in_the_cell's_pressure_from_start_to_top_GPa": 0.66}}, {"cell": 3, "solution_energy_eV": {"PBEsol": -1.05, "RPBE": -0.78}, "barrier_eV": {"PBEsol": 2.6, "RPBE": 2.48}, "top_over_the_element_eV": {"PBEsol": 1.55, "RPBE": 1.7}, "end_over_start_eV": {"PBEsol": 1.52, "RPBE": 1.45}, "log10_of_the_hop's_rate_per_s": {"100 °C": {"r²SCAN": -24.1, "PBEsol": -22.3, "RPBE": -20.5, "spread": 3.6}, "400 °C": {"r²SCAN": -7.3, "PBEsol": -6.3, "RPBE": -5.4, "spread": 1.9}}, "in_r²SCAN": {"start's_distance_from_the_void_Å": 0.7, "at_the_start": {"neighbours": {"B": {"count": 7, "shortest_Å": 2.13, "mean_Å": 2.25}, "Ta": {"count": 7, "shortest_Å": 2.6, "mean_Å": 2.96}}, "charge_e": 1.02, "volume_Å³": 9.1, "moment_μB": 0.0, "atoms_near": "B -1.79 -0.32 -1.10; B -1.40 1.41 -0.87; B 2.09 -0.23 0.55; B 1.27 1.13 1.36; B -0.44 0.82 1.97; B -0.79 -1.76 -1.44; B -1.14 -0.84 2.06; Ta 1.05 -2.29 0.63; Ta 2.02 1.53 -0.94; Ta -2.51 0.78 1.01; B 0.86 -2.05 -1.74; Ta -0.37 0.14 -2.80; B -0.25 2.16 -1.83; Ta -0.05 2.91 0.58; Ta -2.19 -2.26 0.35; B 1.95 0.23 -2.76; B -0.67 -2.56 2.20"}, "host_atoms_displaced_over_1_Å_at_the_start": {"B": 1}, "rise_in_the_cell's_pressure_on_insertion_GPa": 1.87, "estimated_change_at_a_relaxed_volume_eV": {"solution_energy": -0.05, "barrier": -0.05}, "at_the_top": {"neighbours": {"B": {"count": 7, "shortest_Å": 2.05, "mean_Å": 2.22}, "Ta": {"count": 7, "shortest_Å": 2.5, "mean_Å": 3.03}}, "charge_e": 0.95, "volume_Å³": 9.0, "moment_μB": 0.0}, "moving_most_across_the_top": "the guest", "at_the_end": {"neighbours": {"B": {"count": 7, "shortest_Å": 2.03, "mean_Å": 2.3}, "Ta": {"count": 7, "shortest_Å": 2.47, "mean_Å": 2.91}}, "charge_e": 0.95, "volume_Å³": 9.2, "moment_μB": 0.0}, "jump_Å": 2.05, "neighbours_left_behind": 6, "other_atoms_that_moved_over_1_Å": ["B 1.6", "B 1.5"], "band": [[0.0, 0.0], [0.0, 0.34], [0.0, 0.79], [0.4, 1.25], [1.3, 2.84], [1.7, 2.45], [2.0, 1.66]], "other_bands'_tops_eV": ["2.89", "2.89", "3.03", "4.02 (unfinished)"], "moved_with_spin": false, "rise_in_the_cell's_pressure_from_start_to_top_GPa": 0.75}}], "run_times": ["a search for paths on the learned potential PET-MAD-S 1.6 (121 atoms): 3,666 s on 16 vCPUs (AMD EPYC).", "r²SCAN relaxations and elastic bands in our DFT code, for a guest in a void, 18 runs (121 atoms): 17 to 169 s each on one H100.", "searches for saddles and their ends with a learned potential, and not DFT, 8 runs (121 atoms): 86 to 170 s each on one shared H100.", "a search for paths on the learned potential PET-MAD-S 1.6, 2 runs (121 atoms): 1,323 to 1,734 s each on 4 vCPUs (Intel Xeon).", "searches for lower electronic states, and single points in r²SCAN, PBEsol and RPBE, in our DFT code, 7 runs (120 to 121 atoms): 29 to 113 s each on one H100.", "r²SCAN relaxation of an element's crystal in our DFT code (1 atoms): 10 s on 8 vCPUs (AMD EPYC).", "PBEsol relaxation of an element's crystal in our DFT code (1 atoms): 8 s on 8 vCPUs (AMD EPYC).", "RPBE relaxation of an element's crystal in our DFT code (1 atoms): 8 s on 8 vCPUs (AMD EPYC).", "searches for lower electronic states, and single points in r²SCAN, PBEsol and RPBE, in our DFT code, 3 runs (120 atoms): 27 to 29 s each on one H200."]}